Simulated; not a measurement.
{"title": "an adsorbed WCl₅ taking Cl from the terrace, and leaving as WCl₆, on W(110) with 1 Cl on the cell's terrace", "sort": "a metal adatom's uptake of a ligand, and its desorption", "process": "chemical etching, by neutral molecules or atoms in a vacuum, with no ions, light or solvent", "equation": "*WCl₅ + *Cl → WCl₆(g)", "notation": "A star marks an atom or group that is bound to the metal, and (g) one molecule in the gas. The adatom is written with every ligand that touches it, whether or not that also touches the terrace.", "surface": "W(110), with one W adatom as *WCl₅, and 1 further Cl on the terrace in each cell (0.9 per nm²). A learned potential relaxed 240 arrangements, and DFT 3 of the lowest that have just those ligands on the adatom, a further Cl near it and a whole terrace. The lowest that kept those ligands and the terrace in DFT is used, and another form may be lower.", "series": [{"series": "A metal's adatom takes a ligand from the terrace and desorbs (the metal and its face: W on W(110); the atoms of that element that it already has: 5; its other ligands, which are O atoms: 0; the atoms of that element on the cell's terrace: 1)", "what_changes": "the element that it takes", "here": "Cl"}, {"series": "A metal's adatom takes a ligand from the terrace and desorbs (the metal and its face: W on W(110); the element that it takes: Cl; its other ligands, which are O atoms: 0; the atoms of that element on the cell's terrace: 1)", "what_changes": "the atoms of that element that it already has", "here": 5}, {"series": "A metal's adatom takes a ligand from the terrace and desorbs (the metal and its face: W on W(110); the element that it takes: Cl; the atoms of that element that it already has: 5; its other ligands, which are O atoms: 0)", "what_changes": "the atoms of that element on the cell's terrace", "here": 1}], "method": {"slab": "The slab was cut from the bulk crystal, with 4 atomic layers. The lowest 2 are held at the bulk's places. For this record DFT relaxed all but the 32 held atoms of the slab's 71 (W₆₅Cl₆), in a periodic cell of 10.95 by 10.95 Å at 109° (1.13 nm²) that is 25 Å high.", "dft": "Plane-wave PAW DFT, with a cutoff of 510 eV (around which the plane waves fade out), a 3×3 mesh of k-points centred on Γ, Gaussian smearing of 0.2 eV and a dipole correction. Each gas is one molecule in a box, at the same cutoff. Structures were converged on r²SCAN+rVV10's own forces, to 0.03 eV/Å unless a doubt says otherwise, by our optimiser, in which a learned potential only chooses the next point. Each energy is then a single point with a search for lower electronic states, magnetic ones included. The values in rev-vdW-DF2 and RPBE are such single points on r²SCAN+rVV10's structures, and not those methods' own minima or saddles. RPBE has no dispersion term, so can put a state that dispersion binds, as it does a large adsorbed molecule, far too high.", "search": "Paths were searched with the potential PET-MAD (PET-MAD-S 1.6, learned from r²SCAN without spin), with D3(BJ) added. From 2 choices of reacting atoms it relaxed 240 poses with the bonds half made, tried to climb from 0 of them to saddles, and drove the bonds from 78 other starts, and found 0 paths. The choices were of these sorts: with Cl pulled along the terrace; with Cl pulled off the terrace. One of the lowest paths was then tried in DFT. A path, or another reaction altogether, may exist. Beside those counts, a second search from 20 new starts, with another learned potential, offered DFT one further path.", "zero_point_terms": "They are harmonic, from the vibrations of 10 atoms at and around the reacting bonds, with all the others held.", "warnings": "The optimiser's points go through the program's interface for dynamics, which can warn of a trajectory's energy whenever the search jumps to an unrelated structure. A real change of electronic state at a given structure shows against its single point, and is then listed as a doubt."}, "known_errors": ["This sort of step hasn't been checked against measurements. In a related check of 14 measured bonds of H, O, Cl and I atoms to metals, r²SCAN+rVV10 overbound by a mean 12% (28% in the four with a halogen), where RPBE erred by 5%.", "In 25 such steps whose site and path were searched again, from other seeds and harder, the barrier moved by a mean 0.09 eV (16%). It fell by 0.1 to 0.2 eV in four, and rose by 0.1 to 0.5 eV in six. ", "Energies are electronic ones, extrapolated to no smearing, with no zero-point, thermal or entropy terms and no spin–orbit coupling. They hold for this slab and coverage, and the slab's size wasn't varied for this case.", "The adatom stands for one that a step edge, an ion or earlier etching has supplied, and the cost of making it isn't included. Real metals often etch through a thicker reacted layer, or as dimers and trimers, which weren't calculated."], "doubts": ["Some of these results are doubtful; see the notes after them."], "reacting_bonds": {"mechanism_searched": "The adatom binds one more Cl, which may also stay bound to the terrace. The path ends at the adsorbed WCl₆, if that has a minimum, and the desorption is then given only as an energy.", "bonds_to_form": ["W65–Cl71"], "bonds_free_to_break_or_stay": ["W62–Cl71", "W57–Cl71", "W58–Cl71"]}, "outcome": "No path for this step was found, so the barrier is unknown. The search ended thus: “The search hadn't ended after 328 DFT calculations.” The product is the lowest that a separate search with the potential found, relaxed by DFT.", "values": [{"quantity": "barrier", "definition": "No path was found.", "eV": null}, {"quantity": "reaction energy", "definition": "The energy of the products apart less that of the surface before the step. It's negative where the step releases energy.", "eV": {"r²SCAN+rVV10": 7.6, "rev-vdW-DF2": 6.7, "RPBE": 4.38}, "agreement": "The slab's 2 methods with dispersion agree on the sign, and span 0.90 eV, or 12% of r²SCAN+rVV10's value. RPBE, without dispersion, has the same sign as r²SCAN+rVV10.", "zero_point_term_to_add_eV": {"r²SCAN+rVV10": 0.0}}, {"quantity": "reaction energy to the lowest adsorbed product found", "definition": "The energy of the lowest adsorbed product of a separate search, to which no path was calculated, less that of the surface before the step. In it the adatom is clear of the terrace, and has Cl at 2.26 Å (clear of the terrace), Cl at 2.26 Å (clear of the terrace), Cl at 2.27 Å (clear of the terrace), Cl at 2.43 Å (on 1 terrace atom), Cl at 2.64 Å (on 3 terrace atoms) and Cl at 2.64 Å (on 3 terrace atoms).", "eV": {"r²SCAN+rVV10": 3.78, "rev-vdW-DF2": 3.65, "RPBE": 2.86}, "agreement": "The slab's 2 methods with dispersion agree on the sign, and span 0.13 eV, or 3% of r²SCAN+rVV10's value. RPBE, without dispersion, has the same sign as r²SCAN+rVV10."}, {"quantity": "desorption energy from the lowest adsorbed product found", "definition": "The energy of the products apart less that of this adsorbed product. No barrier to it was searched for.", "eV": {"r²SCAN+rVV10": 3.82, "rev-vdW-DF2": 3.06, "RPBE": 1.52}, "agreement": "The slab's 2 methods with dispersion agree on the sign, and span 0.76 eV, or 20% of r²SCAN+rVV10's value. RPBE, without dispersion, has the same sign as r²SCAN+rVV10."}], "states": {"about": "All of these are r²SCAN+rVV10's, unless a key names another method. An atom's number is its place in the cell, and a bonded neighbour is any atom within about 1.3 times the sum of the covalent radii, which at a saddle can be a mere contact. Energies count from the surface before the step, with any arriving gas far away. Atoms' moments are Hirshfeld's. Where a molecule has no bound empty level, its LUMO is a state of its box. A d band's centre is taken from 10 eV below the Fermi level to 5 eV above. The dipole is the whole cell's, and is positive where its positive end is on top.", "in_order": [{"state": "the surface before the step", "is": "a minimum", "energy_eV": 0.0, "lengths_Å": {"W65–Cl71": 4.82, "W62–Cl71": 2.6, "W57–Cl71": 2.56, "W58–Cl71": 2.45}, "bonded_neighbours_Å": {"W57": "Cl71 2.56, 10 W at 2.68 to 3.22", "W58": "Cl71 2.45, 10 W at 2.65 to 3.19", "W62": "Cl71 2.60, Cl70 2.80, 10 W at 2.71 to 3.22", "W65": "Cl67 2.40, Cl66 2.45, Cl68 2.46, Cl69 2.50, Cl70 2.55, W49 2.61, W50 2.64, W61 3.31, W54 3.34", "Cl71": "W58 2.45, W57 2.56, W62 2.60"}, "bader_charges_e": {"W57": 0.13, "W58": 0.19, "W62": 0.21, "W65": 1.29, "Cl71": -0.61}, "moments_muB": {"cell": 0.8, "W57": -0.01, "W58": 0.0, "W62": 0.02, "W65": 0.7, "Cl71": 0.0}, "work_function_eV": 5.48, "d_band_centres_from_the_fermi_level_eV": {"W57": -0.35, "W58": -0.35, "W62": -0.45, "W65": -0.38}, "dipole_e_Å": -0.25}, {"state": "the surface after the step", "is": "a minimum", "bonded_neighbours_Å": {"W57": "10 W at 2.68 to 3.16", "W58": "10 W at 2.68 to 3.16", "W62": "10 W at 2.68 to 3.16"}, "bader_charges_e": {"W57": -0.06, "W58": -0.06, "W62": -0.06}, "work_function_eV": 4.99, "dipole_e_Å": 0.06}, {"state": "the leaving gas", "is": "a molecule of WCl₆", "lengths_Å": {"W65–Cl71": 2.29}, "bonded_neighbours_Å": {"W65": "Cl70 2.29, Cl67 2.29, Cl68 2.29, Cl71 2.29, Cl66 2.29, Cl69 2.29", "Cl71": "W65 2.29"}, "bader_charges_e": {"W65": 2.55, "Cl71": -0.43}, "homo_lumo_gap_eV": {"r²SCAN+rVV10": 2.4}}]}, "structures": {"about": "Positions in Å of the reacting groups and the atoms that hold them, with the vacuum along +z. The minima and saddles are r²SCAN+rVV10's. The slab is periodic in its plane, so two bonded atoms may be printed a cell apart.", "the surface before the step": "W49 3.66 5.11 12.63; W50 2.74 7.76 12.64; W51 1.81 10.36 12.65; W52 4.59 2.55 12.68; W54 5.46 7.74 12.79; W57 -1.80 5.13 12.68; W58 8.15 7.81 12.65; W61 0.97 5.10 12.78; W62 0.00 7.80 12.72; W65 3.19 6.40 14.86; Cl66 1.13 5.13 15.20; Cl67 3.16 6.46 17.25; Cl68 5.34 7.56 15.21; Cl69 4.40 4.21 14.92; Cl70 1.72 8.48 14.82; Cl71 -1.59 6.87 14.55", "the surface after the step": "W49 3.65 5.16 12.64; W50 2.74 7.74 12.64; W51 1.83 10.32 12.64; W52 -6.39 2.58 12.64; W54 -5.48 7.74 12.64; W57 -1.82 5.16 12.64; W58 -2.74 7.74 12.64; W61 0.91 5.16 12.64; W62 0.00 7.74 12.64"}, "notes_on_the_results": {"doubts": ["Another form of this site rearranged as DFT relaxed it, and ended 1.17 eV below the one that is used."]}, "run_times": ["search for an adatom's site with the learned potential PET-MAD and D3(BJ), 2 runs (71 atoms): 672 to 932 s each on 16 vCPUs (AMD EPYC, Intel Xeon).", "r²SCAN+rVV10 relaxation, with the learned potential PET-MAD choosing the steps, 4 runs (64 to 71 atoms): 133 to 551 s each on 16 vCPUs (AMD EPYC, Intel Xeon).", "r²SCAN+rVV10 single point, with a search for lower electronic states, 4 runs (64 to 71 atoms): 605 to 1,368 s each on 16 vCPUs (AMD EPYC, Intel Xeon).", "r²SCAN+rVV10 relaxations of a molecule in the DFT code, from several shapes and spins (7 atoms): 59 s on 8 vCPUs (AMD EPYC).", "search for the step's paths with the learned potential PET-MAD and D3(BJ), 2 runs (71 atoms): 2,520 to 5,497 s each on 16 vCPUs (AMD EPYC, Intel Xeon).", "starts for a second search with the learned potential PET-MAD and D3(BJ), 2 runs (71 atoms): 179 to 352 s each on 8 vCPUs (AMD EPYC, Intel Xeon).", "searches for saddles and their ends with a learned potential, and not DFT, 2 runs (71 atoms): 132 to 198 s each on one shared H100.", "search for the lowest product with the learned potential PET-MAD and D3(BJ) (71 atoms): 113 s on 16 vCPUs (AMD EPYC).", "r²SCAN+rVV10 relaxation, with the learned potential PET-MAD choosing the steps, 5 runs (71 atoms): 266 to 3,896 s each on 32 vCPUs (AMD EPYC, AMD EPYC 9755, Intel Xeon).", "r²SCAN+rVV10 single point, with a search for lower electronic states, 5 runs (71 atoms): 262 to 1,094 s each on 32 vCPUs (AMD EPYC 9755, Intel Xeon).", "r²SCAN+rVV10 relaxation of a molecule in the DFT code, with the learned potential PET-MAD choosing the steps, 2 runs (7 atoms): 25 to 33 s each on 8 vCPUs (AMD EPYC, Intel Xeon).", "r²SCAN+rVV10 single point of a molecule in the DFT code, with a search for lower electronic states, 2 runs (7 atoms): 50 to 51 s each on 8 vCPUs (Intel Xeon).", "rev-vdW-DF2 single point of a molecule in the DFT code, with a search for lower electronic states (7 atoms): 17 s on 8 vCPUs (AMD EPYC).", "RPBE single point of a molecule in the DFT code, with a search for lower electronic states (7 atoms): 8 s on 8 vCPUs (AMD EPYC).", "rev-vdW-DF2 single point, with a search for lower electronic states, 2 runs (71 atoms): 268 to 281 s each on 32 vCPUs (AMD EPYC, Intel Xeon).", "RPBE single point, with a search for lower electronic states, 2 runs (71 atoms): 177 to 234 s each on 32 vCPUs (AMD EPYC).", "rev-vdW-DF2 single point, with a search for lower electronic states (64 atoms): 306 s on 16 vCPUs (AMD EPYC).", "RPBE single point, with a search for lower electronic states (64 atoms): 305 s on 16 vCPUs (Intel Xeon).", "r²SCAN+rVV10 force constants by finite differences in the DFT code (64 atoms): 658 s on 16 vCPUs (AMD EPYC).", "r²SCAN+rVV10 force constants by finite differences in the DFT code (7 atoms): 96 s on 8 vCPUs (AMD EPYC).", "r²SCAN+rVV10 force constants by finite differences in the DFT code (71 atoms): 2,245 s on 32 vCPUs (Intel Xeon).", "single points on a second search's paths with the learned potential PET-MAD and D3(BJ) (71 atoms): 42 s on 4 vCPUs (Intel Xeon).", "r²SCAN+rVV10 search for saddles and their ends in the DFT code, with the learned potential PET-MAD choosing the steps (71 atoms): 54,075 s on 32 vCPUs (Intel Xeon)."]}